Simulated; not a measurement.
{"pair": "N–Zn", "atomic_numbers": [7, 30], "series": ["Short-range repulsion between N and another atom", "Short-range repulsion between Zn and another atom"], "about": "The energy of two neutral atoms as they're pushed together, over that of the separate atoms in the same method. It sets how an ion scatters and slows in plasma etching, sputtering and implantation. Each value is that of the lowest electronic state found with the nuclei at rest. A real collision can be too fast to stay in that state, and can eject electrons, and in a solid the neighbours change the last few eV.", "method": "All-electron calculations in PySCF, spin-unrestricted, with scalar relativity (spin-free X2C), Gaussian nuclei, density fitting and no spin–orbit coupling. The basis is Dyall's uncontracted all-electron triple-zeta one, to which we added even-tempered diffuse functions, and d and f functions in its gaps. It has no counterpoise correction. Of the functionals, r²SCAN is the main one, and only ωB97M-V has a term for dispersion.", "search": "At each distance r²SCAN searched the spins and the numbers of filled σ, π, δ and φ orbitals, in the like double-zeta basis, with real orbitals and the symmetry C2v. It moved one electron at a time, tried the neighbouring distances' configurations and orbitals, and tried opposite spins on the two atoms. The other methods ranked up to twelve of its configurations within 2 eV of its lowest, in that basis. Its own lowest few and each of theirs were then run in the triple-zeta basis, where each method gives its lowest. They all start from r²SCAN's orbitals, so they can miss a state that it puts higher or lacks, as where Hartree–Fock would part the two spins further, or slide into another of the same symmetry. No solution's stability was tested, so one may be a saddle point, and too high. For each free atom, up to eight within 2 eV were run in every method. A d-block atom was also run from every high-spin filling of its s and d orbitals, and of their hybrids. Under about 100 eV, Hartree–Fock then made a like search of its own for the pair, and gives the lower of its two results. MP2 and CCSD(T) weren't run on that search's states.", "correlated_methods": "CCSD(T) is unrestricted MP2 in the triple-zeta basis, plus the difference between CCSD(T) and MP2 in the double-zeta one, without its highest empty orbitals. For the pair it's the lowest over the configurations that are lowest in r²SCAN, ωB97M-V or MP2. A run with an amplitude over 0.6 has broken down, and isn't counted, for the pair or for an atom. CCSD(T) also needs the same Hartree–Fock determinant in both bases. So under 100 eV it isn't given where a jump in the difference between their MP2 correlation energies suggests otherwise, as at about 0.2% of points. MP2 and CCSD(T) correlate the outer 35 of the 37 electrons, and are given only at distances where a gap still lies between those and the rest. In MP2 tests of four heavy pairs that freeze shallow shells, that raised the repulsion by up to 4% at 20 to 110 eV, and by up to 16% at a few eV.", "formulas": "ZBL, Kr–C and Molière aren't calculations of this pair. They're the general screened Coulomb formulas that simulators of sputtering and implantation use, with the last two on Firsov's screening length, as in SDTrimSP's manual (Mutzke et al., report IPP 2019-02).", "numerical_checks": "A sample of 89 pairs was searched again, about twice as widely. Atoms with open d shells are the hardest to search, and there is one such atom in 39 of those pairs, and two in 14. Of the sample's 1845 distances, the second search was over 0.05 eV lower at 5 (at worst by 0.08 eV, for Mg–La at 2.2 Å, or 4% of its energy of 2.11 eV), and the first at 4 (at worst by 0.12 eV, for Br–Zr at 2 Å, or 7.1% of its energy of -1.67 eV). At 24 test geometries of 12 pairs, a much finer grid, exact integrals on the same density, and dropping fewer nearly dependent functions each moved r²SCAN's repulsion by at most 0.004 eV, and at most 0.7%.", "lab_check": "This sort of pair hasn't been checked against measurements, which we have only for pairs of noble gases. Pairs of noble gases missed our check against 26 curves of 14 pairs, which were fitted to the scattering of fast beams between 1954 and 1974, and mostly come from one review (Leonas, Sov. Phys. Usp. 15, 266 (1973)). At the middles of those curves, from 0.4 to 78 eV, r²SCAN's closest approach is off by a mean 5.4% (the mark was 5%, the signed mean is +3.7% and the worst 13%), CCSD(T)'s by 5.4% and the ZBL formula's by 9.7%. In its changes between pairs, of a mean 0.61 Å, r²SCAN is off by 21% (the mark was a third), with the right sign in 219 of the 222 over 0.1 Å.", "doubts": ["Some of these results are doubtful; see the notes after them."], "free_atoms_in_r²SCAN": {"N": {"spin": 3, "highest_filled_level_eV": -8.89}, "Zn": {"spin": 0, "highest_filled_level_eV": -6.22}}, "energies_eV": [{"distance_Å": 0.125, "r²SCAN": 10066.3, "LDA": 10059.0, "PBE0": 10065.7, "ωB97M-V": 10068.2, "Hartree–Fock": 10068.8, "MP2": 10068.6, "CCSD(T)": 10067.5, "ZBL": 10068.8, "Kr–C": 10217.7, "Molière": 9779.7}, {"distance_Å": 0.15, "r²SCAN": 7260.7, "LDA": 7254.1, "PBE0": 7260.1, "ωB97M-V": 7262.3, "Hartree–Fock": 7262.0, "MP2": 7262.3, "CCSD(T)": 7261.2, "ZBL": 7321.3, "Kr–C": 7442.5, "Molière": 7134.4}, {"distance_Å": 0.2, "r²SCAN": 4111.1, "LDA": 4105.8, "PBE0": 4110.6, "ωB97M-V": 4112.2, "Hartree–Fock": 4110.4, "MP2": 4111.6, "CCSD(T)": 4110.4, "ZBL": 4252.3, "Kr–C": 4361.0, "Molière": 4203.3}, {"distance_Å": 0.25, "r²SCAN": 2552.9, "LDA": 2548.0, "PBE0": 2552.5, "ωB97M-V": 2554.0, "Hartree–Fock": 2552.0, "MP2": 2553.4, "CCSD(T)": 2552.2, "ZBL": 2679.8, "Kr–C": 2785.0, "Molière": 2717.3}, {"distance_Å": 0.3, "r²SCAN": 1707.8, "LDA": 1702.9, "PBE0": 1707.5, "ωB97M-V": 1709.0, "Hartree–Fock": 1707.7, "MP2": 1708.8, "CCSD(T)": 1707.7, "ZBL": 1783.5, "Kr–C": 1880.5, "Molière": 1871.8}, {"distance_Å": 0.35, "r²SCAN": 1197.2, "LDA": 1192.3, "PBE0": 1197.4, "ωB97M-V": 1198.8, "Hartree–Fock": 1199.8, "MP2": 1199.6, "CCSD(T)": 1198.8, "ZBL": 1235.6, "Kr–C": 1320.4, "Molière": 1349.5}, {"distance_Å": 0.4, "r²SCAN": 840.9, "LDA": 836.8, "PBE0": 841.0, "ωB97M-V": 842.1, "Hartree–Fock": 843.8, "MP2": 842.8, "CCSD(T)": 842.4, "ZBL": 883.2, "Kr–C": 954.7, "Molière": 1006.1}, {"distance_Å": 0.45, "r²SCAN": 588.0, "LDA": 584.8, "PBE0": 588.0, "ωB97M-V": 588.8, "Hartree–Fock": 589.4, "MP2": 589.2, "CCSD(T)": 588.7, "ZBL": 647.5, "Kr–C": 706.4, "Molière": 769.1}, {"distance_Å": 0.5, "r²SCAN": 417.8, "LDA": 415.1, "PBE0": 417.8, "ωB97M-V": 418.4, "Hartree–Fock": 418.9, "MP2": 418.7, "CCSD(T)": 418.4, "ZBL": 484.7, "Kr–C": 532.6, "Molière": 599.3}, {"distance_Å": 0.6, "r²SCAN": 223.5, "LDA": 221.3, "PBE0": 223.7, "ωB97M-V": 224.1, "Hartree–Fock": 225.2, "MP2": 224.2, "CCSD(T)": 224.2, "ZBL": 285.6, "Kr–C": 316.9, "Molière": 379.0}, {"distance_Å": 0.7, "r²SCAN": 128.2, "LDA": 126.2, "PBE0": 128.4, "ωB97M-V": 128.8, "Hartree–Fock": 130.7, "MP2": 128.6, "CCSD(T)": 129.0, "ZBL": 177.1, "Kr–C": 197.8, "Molière": 248.8}, {"distance_Å": 0.8, "r²SCAN": 77.16, "LDA": 75.32, "PBE0": 77.41, "ωB97M-V": 77.6, "Hartree–Fock": 79.97, "MP2": 77.49, "CCSD(T)": 77.92, "ZBL": 114.1, "Kr–C": 128.1, "Molière": 167.5}, {"distance_Å": 0.9, "r²SCAN": 47.54, "LDA": 45.87, "PBE0": 47.82, "ωB97M-V": 47.94, "Hartree–Fock": 50.65, "MP2": 47.87, "CCSD(T)": 48.32, "ZBL": 75.71, "Kr–C": 85.5, "Molière": 114.7}, {"distance_Å": 1.0, "r²SCAN": 29.38, "LDA": 27.81, "PBE0": 29.71, "ωB97M-V": 29.8, "Hartree–Fock": 32.8, "MP2": 29.75, "CCSD(T)": 30.2, "ZBL": 51.44, "Kr–C": 58.4, "Molière": 79.65}, {"distance_Å": 1.1, "r²SCAN": 17.67, "LDA": 16.19, "PBE0": 18.17, "ωB97M-V": 18.34, "Hartree–Fock": 21.74, "MP2": 18.14, "CCSD(T)": 18.71, "ZBL": 35.63, "Kr–C": 40.65, "Molière": 55.88}, {"distance_Å": 1.2, "r²SCAN": 10.27, "LDA": 8.916, "PBE0": 10.76, "ωB97M-V": 10.94, "Hartree–Fock": 14.16, "MP2": 10.53, "CCSD(T)": 11.18, "ZBL": 25.1, "Kr–C": 28.73, "Molière": 39.54}, {"distance_Å": 1.3, "r²SCAN": 5.715, "LDA": 4.48, "PBE0": 6.148, "ωB97M-V": 6.338, "Hartree–Fock": 9.115, "MP2": 5.898, "CCSD(T)": 6.494, "ZBL": 17.94, "Kr–C": 20.55, "Molière": 28.17}, {"distance_Å": 1.4, "r²SCAN": 2.993, "LDA": 1.873, "PBE0": 3.365, "ωB97M-V": 3.558, "Hartree–Fock": 5.919, "MP2": 3.169, "CCSD(T)": 3.647, "ZBL": 13.0, "Kr–C": 14.84, "Molière": 20.2}, {"distance_Å": 1.5, "r²SCAN": 1.449, "LDA": 0.43, "PBE0": 1.756, "ωB97M-V": 1.954, "Hartree–Fock": 3.75, "MP2": 2.448, "CCSD(T)": 2.167, "ZBL": 9.529, "Kr–C": 10.81, "Molière": 14.55}, {"distance_Å": 1.6, "r²SCAN": 0.646, "LDA": -0.283, "PBE0": 0.895, "ωB97M-V": 1.086, "Hartree–Fock": 2.299, "MP2": 1.259, "CCSD(T)": 1.271, "ZBL": 7.066, "Kr–C": 7.923, "Molière": 10.53}, {"distance_Å": 1.8, "r²SCAN": -0.302, "LDA": -0.714, "PBE0": -0.143, "ωB97M-V": 0.012, "Hartree–Fock": 0.98, "MP2": 0.255, "CCSD(T)": 0.269, "ZBL": 4.007, "Kr–C": 4.325, "Molière": 5.58}, {"distance_Å": 2.0, "r²SCAN": -0.482, "LDA": -0.835, "PBE0": -0.358, "ωB97M-V": -0.213, "Hartree–Fock": 0.633, "MP2": 0.09, "CCSD(T)": 0.024, "ZBL": 2.356, "Kr–C": 2.399, "Molière": 2.993}], "closest_approach": {"about": "The turning point of a head-on collision with that energy in the centre-of-mass frame, by interpolating each method's energies.", "values": [{"energy_eV": 1, "distance_Å": {"r²SCAN": 1.55, "LDA": 1.452, "PBE0": 1.586, "ωB97M-V": 1.611, "Hartree–Fock": 1.793, "MP2": 1.63, "CCSD(T)": 1.636, "ZBL": 2.35, "Kr–C": 2.305, "Molière": 2.36}, "formulas'_errors_in_%_of_r²SCAN's_distance": {"ZBL": 51.6, "Kr–C": 48.7, "Molière": 52.2}, "of_the_methods_but_Hartree–Fock": {"spread_in_%_of_r²SCAN's_distance": 11.9, "against_ZBL": "all stop the atoms closer together"}}, {"energy_eV": 3, "distance_Å": {"r²SCAN": 1.4, "LDA": 1.35, "PBE0": 1.418, "ωB97M-V": 1.429, "Hartree–Fock": 1.545, "MP2": 1.417, "CCSD(T)": 1.437, "ZBL": 1.907, "Kr–C": 1.924, "Molière": 1.999}, "formulas'_errors_in_%_of_r²SCAN's_distance": {"ZBL": 36.3, "Kr–C": 37.4, "Molière": 42.8}, "of_the_methods_but_Hartree–Fock": {"spread_in_%_of_r²SCAN's_distance": 6.2, "against_ZBL": "all stop the atoms closer together"}}, {"energy_eV": 10, "distance_Å": {"r²SCAN": 1.205, "LDA": 1.182, "PBE0": 1.213, "ωB97M-V": 1.217, "Hartree–Fock": 1.279, "MP2": 1.209, "CCSD(T)": 1.221, "ZBL": 1.484, "Kr–C": 1.525, "Molière": 1.616}, "formulas'_errors_in_%_of_r²SCAN's_distance": {"ZBL": 23.2, "Kr–C": 26.6, "Molière": 34.1}, "of_the_methods_but_Hartree–Fock": {"spread_in_%_of_r²SCAN's_distance": 3.3, "against_ZBL": "all stop the atoms closer together"}}, {"energy_eV": 30, "distance_Å": {"r²SCAN": 0.996, "LDA": 0.985, "PBE0": 0.998, "ωB97M-V": 0.999, "Hartree–Fock": 1.021, "MP2": 0.998, "CCSD(T)": 1.001, "ZBL": 1.149, "Kr–C": 1.187, "Molière": 1.281}, "formulas'_errors_in_%_of_r²SCAN's_distance": {"ZBL": 15.3, "Kr–C": 19.2, "Molière": 28.7}, "of_the_methods_but_Hartree–Fock": {"spread_in_%_of_r²SCAN's_distance": 1.6, "against_ZBL": "all stop the atoms closer together"}}, {"energy_eV": 100, "distance_Å": {"r²SCAN": 0.748, "LDA": 0.744, "PBE0": 0.749, "ωB97M-V": 0.749, "Hartree–Fock": 0.753, "MP2": 0.749, "CCSD(T)": 0.75, "ZBL": 0.831, "Kr–C": 0.861, "Molière": 0.937}, "formulas'_errors_in_%_of_r²SCAN's_distance": {"ZBL": 11.1, "Kr–C": 15.0, "Molière": 25.3}, "of_the_methods_but_Hartree–Fock": {"spread_in_%_of_r²SCAN's_distance": 0.7, "against_ZBL": "all stop the atoms closer together"}}, {"energy_eV": 300, "distance_Å": {"r²SCAN": 0.551, "LDA": 0.55, "PBE0": 0.551, "ωB97M-V": 0.552, "Hartree–Fock": 0.552, "MP2": 0.552, "CCSD(T)": 0.552, "ZBL": 0.59, "Kr–C": 0.611, "Molière": 0.655}, "formulas'_errors_in_%_of_r²SCAN's_distance": {"ZBL": 7.0, "Kr–C": 10.8, "Molière": 18.7}, "of_the_methods_but_Hartree–Fock": {"spread_in_%_of_r²SCAN's_distance": 0.3, "against_ZBL": "all stop the atoms closer together"}}, {"energy_eV": 1000, "distance_Å": {"r²SCAN": 0.3755, "LDA": 0.3749, "PBE0": 0.3755, "ωB97M-V": 0.3757, "Hartree–Fock": 0.3759, "MP2": 0.3758, "CCSD(T)": 0.3757, "ZBL": 0.381, "Kr–C": 0.3926, "Molière": 0.4011}, "formulas'_errors_in_%_of_r²SCAN's_distance": {"ZBL": 1.5, "Kr–C": 4.6, "Molière": 6.8}, "of_the_methods_but_Hartree–Fock": {"spread_in_%_of_r²SCAN's_distance": 0.3, "against_ZBL": "all stop the atoms closer together"}}, {"energy_eV": 3000, "distance_Å": {"r²SCAN": 0.2321, "LDA": 0.2319, "PBE0": 0.2321, "ωB97M-V": 0.2321, "Hartree–Fock": 0.232, "MP2": 0.2321, "CCSD(T)": 0.232, "ZBL": 0.2371, "Kr–C": 0.2412, "Molière": 0.2379}, "formulas'_errors_in_%_of_r²SCAN's_distance": {"ZBL": 2.2, "Kr–C": 3.9, "Molière": 2.5}, "of_the_methods_but_Hartree–Fock": {"spread_in_%_of_r²SCAN's_distance": 0.1, "against_ZBL": "all stop the atoms closer together"}}]}, "momentum_transfer_cross_section": {"about": "The classical scattering integral of 1 − cos θ over the impact area, at that energy in the centre-of-mass frame, by our own quadrature. A calculated curve counts only where it's positive, so the pair's attraction is left out. The nuclear stopping is the energy that the moving atom loses to one at rest, integrated over the impact area, and so is that area times half its loss in a head-on collision. It's for the elements' mean masses, and leaves out electronic stopping.", "values": [{"energy_eV": 100, "area_Å²": {"r²SCAN": 2.14, "LDA": 2.11, "PBE0": 2.14, "ωB97M-V": 2.14, "MP2": 2.14, "CCSD(T)": 2.15, "ZBL": 2.68, "Kr–C": 2.87, "Molière": 3.4}, "formulas'_errors_in_%_of_r²SCAN's_area": {"ZBL": 25.2, "Kr–C": 34.3, "Molière": 59.1}, "nuclear_stopping": {"N on Zn": {"energy_in_the_laboratory_eV": 121, "eV_Å²": {"r²SCAN": 75.4, "ZBL": 94.5}}, "Zn on N": {"energy_in_the_laboratory_eV": 567, "eV_Å²": {"r²SCAN": 352.0, "ZBL": 441.0}}}}, {"energy_eV": 300, "area_Å²": {"r²SCAN": 1.19, "LDA": 1.18, "PBE0": 1.19, "ωB97M-V": 1.19, "MP2": 1.19, "CCSD(T)": 1.19, "ZBL": 1.41, "Kr–C": 1.51, "Molière": 1.77}, "formulas'_errors_in_%_of_r²SCAN's_area": {"ZBL": 18.1, "Kr–C": 26.7, "Molière": 48.8}, "nuclear_stopping": {"N on Zn": {"energy_in_the_laboratory_eV": 364, "eV_Å²": {"r²SCAN": 126.0, "ZBL": 149.0}}, "Zn on N": {"energy_in_the_laboratory_eV": 1700, "eV_Å²": {"r²SCAN": 588.0, "ZBL": 695.0}}}}, {"energy_eV": 1000, "area_Å²": {"r²SCAN": 0.579, "LDA": 0.578, "PBE0": 0.579, "ωB97M-V": 0.58, "MP2": 0.58, "CCSD(T)": 0.579, "ZBL": 0.621, "Kr–C": 0.663, "Molière": 0.726}, "formulas'_errors_in_%_of_r²SCAN's_area": {"ZBL": 7.2, "Kr–C": 14.5, "Molière": 25.4}, "nuclear_stopping": {"N on Zn": {"energy_in_the_laboratory_eV": 1214, "eV_Å²": {"r²SCAN": 204.0, "ZBL": 219.0}}, "Zn on N": {"energy_in_the_laboratory_eV": 5668, "eV_Å²": {"r²SCAN": 954.0, "ZBL": 1020.0}}}}, {"energy_eV": 3000, "area_Å²": {"r²SCAN": 0.25, "LDA": 0.25, "PBE0": 0.25, "ωB97M-V": 0.25, "MP2": 0.25, "CCSD(T)": 0.25, "ZBL": 0.259, "Kr–C": 0.272, "Molière": 0.275}, "formulas'_errors_in_%_of_r²SCAN's_area": {"ZBL": 3.7, "Kr–C": 8.8, "Molière": 9.9}, "nuclear_stopping": {"N on Zn": {"energy_in_the_laboratory_eV": 3643, "eV_Å²": {"r²SCAN": 265.0, "ZBL": 275.0}}, "Zn on N": {"energy_in_the_laboratory_eV": 17003, "eV_Å²": {"r²SCAN": 1240.0, "ZBL": 1280.0}}}}]}, "electronic_states": {"about": "In r²SCAN. The screening is the energy as a share of the bare nuclei's repulsion. The spin is the excess of electrons with one spin over those with the other, or 2S. Where S² is well over S(S + 1), the determinant mixes several spin states, and its spin needn't be the true ground state's. Other methods' spins are given where their lowest configuration's differs. A dipole is positive if the second atom's end is. The next configuration's energy is over the lowest's, and is given only where one that was run lies within 1 eV. It has to differ in its numbers of σ, π, δ or φ electrons, or of doubly filled orbitals.", "values": [{"distance_Å": 0.125, "screening": 0.416, "electrons": "17 σ, 16 π, 4 δ", "spin": 1, "S²": 0.75, "highest_filled_level_eV": -3.82, "dipole_D": -1.07, "starts_tried": 4}, {"distance_Å": 0.15, "screening": 0.36, "electrons": "17 σ, 16 π, 4 δ", "spin": 1, "S²": 0.75, "highest_filled_level_eV": -5.12, "dipole_D": -0.59, "starts_tried": 5}, {"distance_Å": 0.2, "screening": 0.272, "electrons": "17 σ, 16 π, 4 δ", "spin": 1, "S²": 0.75, "highest_filled_level_eV": -4.85, "dipole_D": -0.11, "starts_tried": 5}, {"distance_Å": 0.25, "screening": 0.211, "electrons": "17 σ, 16 π, 4 δ", "spin": 1, "S²": 0.76, "highest_filled_level_eV": -4.2, "dipole_D": 0.46, "starts_tried": 5}, {"distance_Å": 0.3, "screening": 0.169, "electrons": "17 σ, 16 π, 4 δ", "spin": 1, "S²": 0.76, "highest_filled_level_eV": -3.76, "dipole_D": 1.21, "starts_tried": 6}, {"distance_Å": 0.35, "screening": 0.139, "electrons": "17 σ, 16 π, 4 δ", "spin": 1, "S²": 0.76, "highest_filled_level_eV": -4.06, "dipole_D": 2.11, "starts_tried": 6}, {"distance_Å": 0.4, "screening": 0.111, "electrons": "18 σ, 15 π, 4 δ", "spin": 1, "S²": 0.76, "highest_filled_level_eV": -7.05, "dipole_D": -0.19, "next_configuration_eV": 0.36, "starts_tried": 6}, {"distance_Å": 0.45, "screening": 0.0875, "electrons": "18 σ, 15 π, 4 δ", "spin": 1, "S²": 0.76, "highest_filled_level_eV": -6.71, "dipole_D": -1.24, "starts_tried": 6}, {"distance_Å": 0.5, "screening": 0.0691, "electrons": "18 σ, 15 π, 4 δ", "spin": 1, "S²": 0.76, "highest_filled_level_eV": -6.73, "dipole_D": -1.57, "next_configuration_eV": 0.88, "starts_tried": 6}, {"distance_Å": 0.6, "screening": 0.0443, "electrons": "18 σ, 15 π, 4 δ", "spin": 1, "S²": 0.76, "highest_filled_level_eV": -6.84, "dipole_D": -1.75, "next_configuration_eV": 0.23, "starts_tried": 6}, {"distance_Å": 0.7, "screening": 0.0297, "electrons": "17 σ, 16 π, 4 δ", "spin": 1, "S²": 0.76, "highest_filled_level_eV": -6.43, "dipole_D": 0.39, "next_configuration_eV": 0.28, "starts_tried": 6}, {"distance_Å": 0.8, "screening": 0.0204, "electrons": "17 σ, 16 π, 4 δ", "spin": 1, "S²": 0.76, "highest_filled_level_eV": -6.43, "dipole_D": 0.67, "next_configuration_eV": 0.49, "starts_tried": 6}, {"distance_Å": 0.9, "screening": 0.0141, "electrons": "17 σ, 16 π, 4 δ", "spin": 1, "S²": 0.77, "highest_filled_level_eV": -6.41, "dipole_D": 1.14, "next_configuration_eV": 0.38, "starts_tried": 6}, {"distance_Å": 1.0, "screening": 0.00972, "electrons": "17 σ, 16 π, 4 δ", "spin": 1, "S²": 0.77, "highest_filled_level_eV": -6.32, "dipole_D": 1.75, "next_configuration_eV": 0.04, "starts_tried": 6}, {"distance_Å": 1.1, "screening": 0.00643, "electrons": "18 σ, 15 π, 4 δ", "spin": 1, "S²": 0.76, "highest_filled_level_eV": -6.56, "dipole_D": 1.44, "next_configuration_eV": 0.41, "starts_tried": 6}, {"distance_Å": 1.2, "screening": 0.00408, "electrons": "18 σ, 15 π, 4 δ", "spin": 1, "S²": 0.76, "highest_filled_level_eV": -6.25, "dipole_D": 2.21, "next_configuration_eV": 0.87, "starts_tried": 10}, {"distance_Å": 1.3, "screening": 0.00246, "electrons": "18 σ, 15 π, 4 δ", "spin": 1, "S²": 0.77, "highest_filled_level_eV": -5.95, "dipole_D": 2.81, "starts_tried": 12}, {"distance_Å": 1.4, "screening": 0.00139, "electrons": "18 σ, 15 π, 4 δ", "spin": 1, "S²": 0.79, "highest_filled_level_eV": -5.68, "dipole_D": 3.24, "next_configuration_eV": 0.85, "starts_tried": 12}, {"distance_Å": 1.5, "screening": 0.000719, "electrons": "18 σ, 15 π, 4 δ", "spin": 1, "S²": 0.83, "highest_filled_level_eV": -5.43, "dipole_D": 3.53, "spin_in_other_methods": {"Hartree–Fock": 3, "MP2": 3}, "next_configuration_eV": 0.41, "starts_tried": 12}, {"distance_Å": 1.6, "screening": 0.000342, "electrons": "18 σ, 15 π, 4 δ", "spin": 1, "S²": 0.88, "highest_filled_level_eV": -5.22, "dipole_D": 3.72, "spin_in_other_methods": {"ωB97M-V": 3, "Hartree–Fock": 3, "MP2": 3}, "next_configuration_eV": 0.04, "starts_tried": 12}, {"distance_Å": 1.8, "screening": -0.00018, "electrons": "19 σ, 14 π, 4 δ", "spin": 3, "S²": 3.77, "highest_filled_level_eV": -5.35, "dipole_D": 1.06, "next_configuration_eV": 0.55, "starts_tried": 12}, {"distance_Å": 2.0, "screening": -0.000319, "electrons": "19 σ, 14 π, 4 δ", "spin": 3, "S²": 3.77, "highest_filled_level_eV": -5.55, "dipole_D": 1.16, "starts_tried": 9}]}, "convergence_with_the_basis": [{"distance_Å": 0.25, "r²SCAN_eV": {"double_zeta": 2575.2, "triple_zeta": 2552.9, "quadruple_zeta": 2552.0}, "triple_over_quadruple_in_%": 0.0}, {"distance_Å": 0.6, "r²SCAN_eV": {"double_zeta": 227.2, "triple_zeta": 223.5, "quadruple_zeta": 223.2}, "triple_over_quadruple_in_%": 0.1}, {"distance_Å": 1.0, "r²SCAN_eV": {"double_zeta": 30.07, "triple_zeta": 29.38, "quadruple_zeta": 29.28}, "triple_over_quadruple_in_%": 0.3}, {"distance_Å": 1.4, "r²SCAN_eV": {"double_zeta": 3.159, "triple_zeta": 2.993, "quadruple_zeta": 2.98}, "triple_over_quadruple_in_%": 0.5}], "against_VASP": {"about": "How close VASP's PAW files can come. These are other runs than those above: r²SCAN without spin and with Fermi smearing of 0.3 eV, for the pair and its atoms, so that both codes treat spin and occupations alike. The values are free energies. VASP had its PBE-made files, a cubic box of 11 Å and the stated cutoff. Its error is against PySCF with all electrons, and includes those of its frozen cores, its overlapping spheres, its cutoff and its box, and that of PySCF's basis. The box's reached 3.5% in tests with Cs, at 3 eV. VASP's error is given as a percentage only where the all-electron repulsion is over 3 eV. A null is a run that didn't converge or finish, as VASP's may not where its spheres overlap far.", "values": [{"distance_Å": 0.7, "all_electrons_eV": 124.9, "VASP_eV": {"N and Zn at 400 eV": 161.3, "N_h_GW and Zn_sv_GW at 900 eV": 154.5}, "error_in_%": {"N and Zn at 400 eV": 29.1, "N_h_GW and Zn_sv_GW at 900 eV": 23.7}}, {"distance_Å": 0.8, "all_electrons_eV": 73.95, "VASP_eV": {"N and Zn at 400 eV": 95.53, "N_h_GW and Zn_sv_GW at 900 eV": 85.29}, "error_in_%": {"N and Zn at 400 eV": 29.2, "N_h_GW and Zn_sv_GW at 900 eV": 15.3}}, {"distance_Å": 0.9, "all_electrons_eV": 44.29, "VASP_eV": {"N and Zn at 400 eV": 55.95, "N_h_GW and Zn_sv_GW at 900 eV": 48.0}, "error_in_%": {"N and Zn at 400 eV": 26.3, "N_h_GW and Zn_sv_GW at 900 eV": 8.4}}, {"distance_Å": 1.0, "all_electrons_eV": 25.98, "VASP_eV": {"N and Zn at 400 eV": 32.06, "N_h_GW and Zn_sv_GW at 900 eV": 27.06}, "error_in_%": {"N and Zn at 400 eV": 23.4, "N_h_GW and Zn_sv_GW at 900 eV": 4.1}}, {"distance_Å": 1.1, "all_electrons_eV": 14.41, "VASP_eV": {"N and Zn at 400 eV": 17.47, "N_h_GW and Zn_sv_GW at 900 eV": 14.7}, "error_in_%": {"N and Zn at 400 eV": 21.3, "N_h_GW and Zn_sv_GW at 900 eV": 2.1}}, {"distance_Å": 1.2, "all_electrons_eV": 7.123, "VASP_eV": {"N and Zn at 400 eV": 8.605, "N_h_GW and Zn_sv_GW at 900 eV": 7.212}, "error_in_%": {"N and Zn at 400 eV": 20.8, "N_h_GW and Zn_sv_GW at 900 eV": 1.3}}, {"distance_Å": 1.3, "all_electrons_eV": 2.639, "VASP_eV": {"N and Zn at 400 eV": 3.334, "N_h_GW and Zn_sv_GW at 900 eV": 2.68}}, {"distance_Å": 1.4, "all_electrons_eV": -0.018, "VASP_eV": {"N and Zn at 400 eV": 0.298, "N_h_GW and Zn_sv_GW at 900 eV": 0.009}}, {"distance_Å": 1.5, "all_electrons_eV": -1.507, "VASP_eV": {"N and Zn at 400 eV": -1.354, "N_h_GW and Zn_sv_GW at 900 eV": -1.49}}, {"distance_Å": 1.6, "all_electrons_eV": -2.264, "VASP_eV": {"N and Zn at 400 eV": -2.182, "N_h_GW and Zn_sv_GW at 900 eV": -2.253}}, {"distance_Å": 1.8, "all_electrons_eV": -2.622, "VASP_eV": {"N and Zn at 400 eV": -2.592, "N_h_GW and Zn_sv_GW at 900 eV": -2.619}}]}, "notes_on_the_results": {"doubts": ["At 1.5, 1.6 Å a coupled-cluster amplitude is over 0.25, so one determinant describes the pair poorly, and MP2 and CCSD(T) are less sure there."]}, "run_times": ["a free atom's levels in PySCF, in r²SCAN and then Hartree–Fock, to choose its frozen core, 2 runs (1 atoms): 2 to 3 s each on 16 vCPUs (AMD EPYC).", "all-electron runs of a free atom in PySCF: a search of its configurations in r²SCAN, and then LDA, PBE0, ωB97M-V, Hartree–Fock, MP2 and CCSD(T), 2 runs (1 atoms): 9 to 40 s each on 16 vCPUs (AMD EPYC).", "all-electron runs of the pair at each distance in PySCF: a search of its configurations in r²SCAN, and then LDA, PBE0, ωB97M-V, Hartree–Fock, MP2 and CCSD(T) (2 atoms): 2,505 s on 16 vCPUs (Intel Xeon).", "a search of the pair's configurations, in all-electron Hartree–Fock in PySCF (2 atoms): 139 s on 16 vCPUs (AMD EPYC).", "all-electron r²SCAN single points without spin in PySCF, of the pair and its atoms (2 atoms): 71 s on 16 vCPUs (Intel Xeon)."]}